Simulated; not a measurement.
{"material": "In₀.₃₁₂₅Al₀.₆₈₇₅N/Al₀.₃₇₅Ga₀.₆₂₅N on GaN(0001)", "family": "junctions of wurtzite nitrides and oxides", "design": {"substrate": "GaN", "face": "0001", "first": "In0.3125Al0.6875N", "second": "Al0.375Ga0.625N"}, "junction": "In₀.₃₁₂₅Al₀.₆₈₇₅N/Al₀.₃₇₅Ga₀.₆₂₅N on GaN(0001)", "substrate": "GaN", "face": "0001", "method": "VASP 6.6.1, with our DFT code for larger cells. Each layer is strained to the substrate's lattice and relaxed in r²SCAN+rVV10. Its band edges are HSE06's, plus the shift that spin–orbit coupling gives the valence edge in r²SCAN. A superlattice of the two, relaxed in r²SCAN, lines them up. An alloy's conduction edge is the centre of its lowest unfolded valley. For the first layer, our DFT code then relaxed the small cell and several random ones of 256 atoms in r²SCAN+rVV10, under the same strain, and calculated their levels in HSE06. The random cells' mean edges take the place of the small cell's. They are lined up with that cell by the mean potential at their atoms. The two programs' energies are matched at the small cell's highest filled and lowest empty levels, and our DFT code's unfolded weights are scaled to match VASP's in the small cell. The superlattice, the spin–orbit shift and the structures that are shown are the small cell's.", "check_against_measurements": {"summary": "Against ten measured wurtzite junctions, all with GaN or ZnO as one side, changes in the barrier for holes were worse than predicting none. That comes from ScAlN on GaN, which missed a second-hand value (Jin et al., 2020, as quoted by Lonergan et al., 2026) by 0.79 eV. Our DFT code gives the same barrier within 0.01, and the cause is unchecked. Scandium was left out of these rules after that was seen. The other nine missed by 0.07 on average, where their measured barriers average only 0.11 and none is over 0.25, so they miss the bar too. Of four barriers for electrons, two came out at about half the measured value, and one at over twice it. Larger barriers are unchecked, and the gaps weren't scored.", "properties": {"barrier for electrons": {"bar": "missed, with only four measured junctions against the six needed, which were 0.18 eV off on barriers that average 0.33", "least_change_taken_as_resolved": "0.35 eV"}, "barrier for holes": {"bar": "missed, with an error in a change of 0.25 eV, or 0.09 without one junction with scandium, where predicting no change has 0.17 and the bar is half of that", "least_change_taken_as_resolved": "0.35 eV"}}, "failed": {"barrier for holes, counting one junction with scandium, which was then left out of the family": "an error in a change of 0.25 eV, against a bar of 0.09 and 0.17 for predicting no change"}}, "limits": "The atoms are at rest and the interfaces abrupt. Each layer is taken as coherent and uniform, whether or not it could be grown so. This method's gaps are mostly too small, by up to about 0.3 eV in cubic III–V compounds, 0.5 in cubic II–VI ones and 0.9 in ZnO, so it can close a narrow gap that is really open. On this polar face the layers' polarisation gives them fields. The barriers are the steps at the interfaces, without those. In the first layer, the small cell lines indium up in a chain, which tends to lift and split its top valence levels. That is why the edges are from larger cells. The splitting and the structures that are shown, the superlattice's too, have the chain, and aren't the random alloy's. The random cells' standard errors are only from the scatter between them, and their edges aren't known to have converged with their size. In the first layer, the highest level of some random cells is a tail state with little of Γ's weight, and their band itself lies lower. The alloy of the second layer has only its small cell. An alloy's small cell can split its top valence bands without any strain, which lifts its valence edge. The small cell also mixes the valleys, so the conduction edge can lie 0.3 eV or more above the cell's lowest level, and is then uncertain by about 0.1. The line-up is the mean over two cuts of the alloy's cell, of which the first is shown. The check against measurements was made without the larger cells, so it doesn't test that step.", "definition": "A barrier is the step in energy that a carrier meets in passing from the first layer into the second, as the mean of the superlattice's two interfaces. For electrons it is the second layer's conduction edge less the first's, and for holes the first layer's valence edge less the second's.", "barriers_eV": {"HSE06": {"electrons": 0.616, "holes": 0.064}, "HSE06 with spin–orbit coupling": {"electrons": 0.616, "holes": 0.061}}, "alignment_as_calculated": "of type I, with both carriers in the first layer, though its smaller barrier is near enough to zero for the method's error to change the type", "fields_along_0001_in_the_superlattices_layers_MV_per_cm": [-2.1, 3.3], "first_layer": {"material": "In0.3125Al0.6875N", "cell": "one special quasirandom structure of 32 atoms, and 12 random cells of 256 for its edges", "unstrained_a_by_Vegards_law_A": 3.24, "mean_strain_in_plane_percent": -1.79, "strain_along_growth_axis_percent": 1.56, "mean_tensile_stress_in_plane_GPa": -6.6, "mean_bond_lengths_A": {"Al–N": 1.904, "In–N": 2.098}, "band_gap_eV": {"HSE06": 3.202, "HSE06 with spin–orbit coupling": 3.204}, "standard_errors_of_the_random_cells_mean_eV": {"valence_edge": 0.03, "conduction_edge": 0.014, "gap": 0.041}, "small_cells_HSE06_valleys_above_its_own_conduction_edge_eV": {"Γ": [0.0], "U": [1.99, 1.97, 1.98], "K": [2.48], "M": [2.93, 2.83, 2.87]}, "small_cells_r2SCAN_splitting_of_top_two_valence_bands_by_strain_and_its_low_symmetry_eV": 0.048, "small_cells_own_highest_level_above_the_valence_edge_eV": 0.285, "structure_before_relaxing": {"cell_A": [[6.364, 0.0, 0.0], [-3.182, 5.511, 0.0], [0.0, 0.0, 10.517]], "symbols": ["In", "N", "Al", "N", "In", "N", "Al", "N", "In", "N", "Al", "N", "Al", "N", "Al", "N", "Al", "N", "In", "N", "Al", "N", "Al", "N", "In", "N", "Al", "N", "Al", "N", "Al", "N"], "positions_A": [[0.0, 1.837, 1.315], [0.0, 1.837, 3.287], [1.591, 0.919, 3.944], [1.591, 0.919, 0.657], [0.0, 1.837, 6.573], [0.0, 1.837, 8.545], [1.591, 0.919, 9.203], [1.591, 0.919, 5.916], [-1.591, 4.593, 1.315], [-1.591, 4.593, 3.287], [0.0, 3.674, 3.944], [0.0, 3.674, 0.657], [-1.591, 4.593, 6.573], [-1.591, 4.593, 8.545], [0.0, 3.674, 9.203], [0.0, 3.674, 5.916], [3.182, 1.837, 1.315], [3.182, 1.837, 3.287], [4.773, 0.919, 3.944], [4.773, 0.919, 0.657], [3.182, 1.837, 6.573], [3.182, 1.837, 8.545], [4.773, 0.919, 9.203], [4.773, 0.919, 5.916], [1.591, 4.593, 1.315], [1.591, 4.593, 3.287], [3.182, 3.674, 3.944], [3.182, 3.674, 0.657], [1.591, 4.593, 6.573], [1.591, 4.593, 8.545], [3.182, 3.674, 9.203], [3.182, 3.674, 5.916]]}, "structure_after_relaxing": {"cell_A": [[6.364, 0.0, 0.0], [-3.182, 5.511, 0.0], [0.0, 0.0, 10.566]], "symbols": ["In", "N", "Al", "N", "In", "N", "Al", "N", "In", "N", "Al", "N", "Al", "N", "Al", "N", "Al", "N", "In", "N", "Al", "N", "Al", "N", "In", "N", "Al", "N", "Al", "N", "Al", "N"], "positions_A": [[0.009, 1.85, 1.301], [0.125, 1.922, 3.47], [1.629, 0.939, 4.003], [1.72, 0.966, 0.509], [0.05, 1.833, 6.659], [-0.001, 1.821, 8.774], [1.614, 0.907, 9.206], [1.754, 0.856, 5.891], [-1.614, 4.586, 1.371], [-1.599, 4.587, 3.526], [0.012, 3.693, 4.078], [-0.025, 3.708, 0.419], [-1.575, 4.604, 6.581], [-1.602, 4.602, 8.51], [-0.013, 3.692, 9.158], [0.016, 3.816, 5.956], [3.161, 1.853, 1.224], [3.048, 1.931, 3.179], [4.719, 0.939, 4.03], [4.633, 0.986, 0.528], [3.177, 1.831, 6.654], [3.162, 1.834, 8.541], [4.733, 0.914, 9.197], [4.655, 0.846, 6.135], [1.605, 4.571, 1.31], [1.595, 4.445, 3.44], [3.168, 3.646, 4.045], [3.195, 3.531, 0.451], [1.594, 4.579, 6.652], [1.594, 4.582, 8.562], [3.185, 3.658, 9.139], [3.186, 3.655, 5.988]]}}, "second_layer": {"material": "Al0.375Ga0.625N", "cell": "one special quasirandom structure of 32 atoms", "unstrained_a_by_Vegards_law_A": 3.152, "mean_strain_in_plane_percent": 0.95, "strain_along_growth_axis_percent": -0.32, "mean_tensile_stress_in_plane_GPa": 4.6, "mean_bond_lengths_A": {"Al–N": 1.905, "Ga–N": 1.954}, "band_gap_eV": {"HSE06": 3.881, "HSE06 with spin–orbit coupling": 3.881}, "HSE06_valleys_above_conduction_edge_eV": {"Γ": [0.0], "U": [1.75, 1.75, 1.75], "K": [2.44], "M": [2.48, 2.48, 2.48]}, "r2SCAN_splitting_of_top_two_valence_bands_by_strain_and_the_cells_low_symmetry_eV": 0.099, "structure_before_relaxing": {"cell_A": [[6.364, 0.0, 0.0], [-3.182, 5.511, 0.0], [0.0, 0.0, 10.146]], "symbols": ["Al", "N", "Ga", "N", "Ga", "N", "Al", "N", "Ga", "N", "Al", "N", "Ga", "N", "Ga", "N", "Ga", "N", "Ga", "N", "Ga", "N", "Al", "N", "Ga", "N", "Ga", "N", "Al", "N", "Al", "N"], "positions_A": [[0.0, 1.837, 1.268], [0.0, 1.837, 3.171], [1.591, 0.919, 3.805], [1.591, 0.919, 0.634], [0.0, 1.837, 6.341], [0.0, 1.837, 8.244], [1.591, 0.919, 8.878], [1.591, 0.919, 5.707], [-1.591, 4.593, 1.268], [-1.591, 4.593, 3.171], [0.0, 3.674, 3.805], [0.0, 3.674, 0.634], [-1.591, 4.593, 6.341], [-1.591, 4.593, 8.244], [0.0, 3.674, 8.878], [0.0, 3.674, 5.707], [3.182, 1.837, 1.268], [3.182, 1.837, 3.171], [4.773, 0.919, 3.805], [4.773, 0.919, 0.634], [3.182, 1.837, 6.341], [3.182, 1.837, 8.244], [4.773, 0.919, 8.878], [4.773, 0.919, 5.707], [1.591, 4.593, 1.268], [1.591, 4.593, 3.171], [3.182, 3.674, 3.805], [3.182, 3.674, 0.634], [1.591, 4.593, 6.341], [1.591, 4.593, 8.244], [3.182, 3.674, 8.878], [3.182, 3.674, 5.707]]}, "structure_after_relaxing": {"cell_A": [[6.364, 0.0, 0.0], [-3.182, 5.511, 0.0], [0.0, 0.0, 10.171]], "symbols": ["Al", "N", "Ga", "N", "Ga", "N", "Al", "N", "Ga", "N", "Al", "N", "Ga", "N", "Ga", "N", "Ga", "N", "Ga", "N", "Ga", "N", "Al", "N", "Ga", "N", "Ga", "N", "Al", "N", "Al", "N"], "positions_A": [[-0.002, 1.834, 1.246], [-0.004, 1.877, 3.152], [1.586, 0.923, 3.79], [1.552, 0.937, 0.621], [-0.001, 1.841, 6.356], [0.001, 1.798, 8.308], [1.588, 0.919, 8.894], [1.592, 0.921, 5.737], [-1.595, 4.593, 1.25], [-1.559, 4.571, 3.209], [0.002, 3.669, 3.798], [0.002, 3.635, 0.662], [-1.585, 4.591, 6.354], [-1.621, 4.614, 8.312], [0.005, 3.674, 8.888], [0.036, 3.692, 5.708], [3.184, 1.838, 1.224], [3.185, 1.839, 3.176], [4.777, 0.92, 3.801], [4.812, 0.934, 0.611], [3.184, 1.835, 6.376], [3.182, 1.834, 8.344], [4.777, 0.913, 8.883], [4.772, 0.88, 5.758], [1.593, 4.595, 1.251], [1.557, 4.574, 3.203], [3.179, 3.675, 3.812], [3.179, 3.68, 0.59], [1.587, 4.592, 6.354], [1.622, 4.614, 8.257], [3.177, 3.679, 8.87], [3.148, 3.691, 5.768]]}}, "superlattice_before_relaxing": {"cell_A": [[6.364, 0.0, 0.0], [-3.182, 5.511, 0.0], [0.0, 0.0, 31.105]], "symbols": ["In", "N", "Al", "N", "In", "N", "Al", "N", "In", "N", "Al", "N", "Al", "N", "Al", "N", "Al", "N", "In", "N", "Al", "N", "Al", "N", "In", "N", "Al", "N", "Al", "N", "Al", "N", "In", "N", "Al", "N", "In", "N", "Al", "N", "Al", "N", "In", "N", "In", "N", "Al", "N", "Al", "N", "Ga", "N", "Ga", "N", "Al", "N", "Ga", "N", "Al", "N", "Ga", "N", "Ga", "N", "Ga", "N", "Ga", "N", "Ga", "N", "Al", "N", "Ga", "N", "Ga", "N", "Al", "N", "Al", "N", "Al", "N", "Ga", "N", "Ga", "N", "Al", "N", "Ga", "N", "Ga", "N", "Ga", "N", "Ga", "N"], "positions_A": [[0.009, 1.85, 1.301], [0.125, 1.922, 3.47], [1.629, 0.939, 4.003], [1.72, 0.966, 0.509], [0.05, 1.833, 6.659], [-0.001, 1.821, 8.774], [1.614, 0.907, 9.206], [1.754, 0.856, 5.891], [-1.614, 4.586, 1.371], [-1.599, 4.587, 3.526], [0.012, 3.693, 4.078], [-0.025, 3.708, 0.419], [-1.575, 4.604, 6.581], [-1.602, 4.602, 8.51], [-0.013, 3.692, 9.158], [0.016, 3.816, 5.956], [3.161, 1.853, 1.224], [3.048, 1.931, 3.179], [4.719, 0.939, 4.03], [4.633, 0.986, 0.528], [3.177, 1.831, 6.654], [3.162, 1.834, 8.541], [4.733, 0.914, 9.197], [4.655, 0.846, 6.135], [1.605, 4.571, 1.31], [1.595, 4.445, 3.44], [3.168, 3.646, 4.045], [3.195, 3.531, 0.451], [1.594, 4.579, 6.652], [1.594, 4.582, 8.562], [3.185, 3.658, 9.139], [3.186, 3.655, 5.988], [0.009, 1.85, 11.867], [0.125, 1.922, 14.036], [1.629, 0.939, 14.569], [1.72, 0.966, 11.075], [-1.614, 4.586, 11.937], [-1.599, 4.587, 14.092], [0.012, 3.693, 14.644], [-0.025, 3.708, 10.985], [3.161, 1.853, 11.79], [3.048, 1.931, 13.745], [4.719, 0.939, 14.596], [4.633, 0.986, 11.094], [1.605, 4.571, 11.876], [1.595, 4.445, 14.006], [3.168, 3.646, 14.611], [3.195, 3.531, 11.017], [-0.002, 1.834, 17.095], [-0.004, 1.877, 19.001], [1.586, 0.923, 19.638], [1.552, 0.937, 16.47], [-0.001, 1.841, 22.205], [0.001, 1.798, 24.156], [1.588, 0.919, 24.743], [1.592, 0.921, 21.585], [-1.595, 4.593, 17.098], [-1.559, 4.571, 19.057], [0.002, 3.669, 19.647], [0.002, 3.635, 16.511], [-1.585, 4.591, 22.203], [-1.621, 4.614, 24.161], [0.005, 3.674, 24.737], [0.036, 3.692, 21.556], [3.184, 1.838, 17.073], [3.185, 1.839, 19.025], [4.777, 0.92, 19.65], [4.812, 0.934, 16.46], [3.184, 1.835, 22.225], [3.182, 1.834, 24.192], [4.777, 0.913, 24.732], [4.772, 0.88, 21.607], [1.593, 4.595, 17.1], [1.557, 4.574, 19.052], [3.179, 3.675, 19.661], [3.179, 3.68, 16.439], [1.587, 4.592, 22.202], [1.622, 4.614, 24.106], [3.177, 3.679, 24.719], [3.148, 3.691, 21.617], [-0.002, 1.834, 27.266], [-0.004, 1.877, 29.172], [1.586, 0.923, 29.809], [1.552, 0.937, 26.641], [-1.595, 4.593, 27.269], [-1.559, 4.571, 29.228], [0.002, 3.669, 29.818], [0.002, 3.635, 26.682], [3.184, 1.838, 27.244], [3.185, 1.839, 29.195], [4.777, 0.92, 29.821], [4.812, 0.934, 26.631], [1.593, 4.595, 27.271], [1.557, 4.574, 29.222], [3.179, 3.675, 29.832], [3.179, 3.68, 26.61]]}, "superlattice_after_relaxing": {"cell_A": [[6.364, 0.0, 0.0], [-3.182, 5.511, 0.0], [0.0, 0.0, 31.105]], "symbols": ["In", "N", "Al", "N", "In", "N", "Al", "N", "In", "N", "Al", "N", "Al", "N", "Al", "N", "Al", "N", "In", "N", "Al", "N", "Al", "N", "In", "N", "Al", "N", "Al", "N", "Al", "N", "In", "N", "Al", "N", "In", "N", "Al", "N", "Al", "N", "In", "N", "In", "N", "Al", "N", "Al", "N", "Ga", "N", "Ga", "N", "Al", "N", "Ga", "N", "Al", "N", "Ga", "N", "Ga", "N", "Ga", "N", "Ga", "N", "Ga", "N", "Al", "N", "Ga", "N", "Ga", "N", "Al", "N", "Al", "N", "Al", "N", "Ga", "N", "Ga", "N", "Al", "N", "Ga", "N", "Ga", "N", "Ga", "N", "Ga", "N"], "positions_A": [[0.016, 1.852, 1.402], [0.121, 1.915, 3.551], [1.627, 0.925, 4.05], [1.711, 0.979, 0.593], [0.046, 1.828, 6.668], [-0.007, 1.819, 8.781], [1.612, 0.906, 9.197], [1.752, 0.848, 5.928], [-1.588, 4.58, 1.403], [-1.599, 4.578, 3.565], [0.005, 3.691, 4.127], [-0.019, 3.665, 0.436], [-1.582, 4.599, 6.602], [-1.611, 4.601, 8.519], [-0.019, 3.693, 9.147], [0.011, 3.815, 5.996], [3.158, 1.848, 1.305], [3.04, 1.919, 3.242], [4.711, 0.924, 4.066], [4.646, 0.997, 0.639], [3.174, 1.83, 6.67], [3.156, 1.837, 8.548], [4.724, 0.912, 9.188], [4.65, 0.841, 6.166], [1.583, 4.564, 1.354], [1.585, 4.433, 3.485], [3.163, 3.641, 4.076], [3.192, 3.526, 0.583], [1.592, 4.575, 6.67], [1.591, 4.58, 8.572], [3.18, 3.657, 9.143], [3.182, 3.652, 6.011], [0.002, 1.849, 11.8], [0.12, 1.925, 13.944], [1.598, 0.959, 14.534], [1.723, 0.966, 11.055], [-1.615, 4.595, 11.917], [-1.594, 4.602, 14.07], [0.006, 3.669, 14.591], [-0.033, 3.719, 10.966], [3.154, 1.853, 11.774], [3.041, 1.927, 13.726], [4.735, 0.957, 14.55], [4.618, 0.985, 11.076], [1.593, 4.576, 11.854], [1.581, 4.456, 13.984], [3.165, 3.654, 14.538], [3.189, 3.534, 11.019], [0.026, 1.85, 17.133], [0.022, 1.888, 19.023], [1.592, 0.919, 19.662], [1.572, 0.953, 16.446], [0.003, 1.846, 22.199], [0.003, 1.803, 24.135], [1.59, 0.924, 24.714], [1.596, 0.919, 21.592], [-1.585, 4.595, 17.078], [-1.55, 4.574, 19.041], [0.009, 3.675, 19.66], [0.005, 3.63, 16.474], [-1.578, 4.591, 22.209], [-1.616, 4.615, 24.149], [0.011, 3.677, 24.723], [0.039, 3.697, 21.554], [3.174, 1.845, 17.147], [3.183, 1.847, 19.07], [4.792, 0.922, 19.645], [4.816, 0.939, 16.662], [3.192, 1.836, 22.213], [3.186, 1.836, 24.166], [4.78, 0.915, 24.703], [4.781, 0.882, 21.595], [1.598, 4.567, 17.128], [1.567, 4.564, 19.068], [3.192, 3.684, 19.68], [3.187, 3.656, 16.43], [1.591, 4.596, 22.194], [1.623, 4.616, 24.083], [3.177, 3.681, 24.694], [3.156, 3.697, 21.62], [-0.002, 1.827, 27.226], [-0.006, 1.859, 29.119], [1.596, 0.926, 29.764], [1.551, 0.942, 26.593], [-1.602, 4.602, 27.22], [-1.571, 4.581, 29.161], [-0.008, 3.666, 29.711], [0.004, 3.637, 26.659], [3.184, 1.837, 27.19], [3.182, 1.833, 29.119], [4.761, 0.934, 29.79], [4.813, 0.936, 26.585], [1.6, 4.606, 27.237], [1.566, 4.585, 29.183], [3.186, 3.658, 29.767], [3.176, 3.682, 26.569]]}, "run_times": ["r²SCAN+rVV10 relaxation of the 32-atom cell in our DFT code (32 atoms): 37 s on 16 vCPUs (Intel Xeon).", "HSE06 levels of the 32-atom cell in our DFT code (32 atoms): 17 s on 16 vCPUs (AMD EPYC).", "r²SCAN+rVV10 relaxation of a random cell of 256 atoms in our DFT code, 12 runs (256 atoms): 102 to 631 s each on 32 vCPUs (AMD EPYC, Intel Xeon).", "HSE06 levels of a random cell of 256 atoms in our DFT code, 6 runs (256 atoms): 110 to 306 s each on 32 vCPUs (AMD EPYC, Intel Xeon).", "HSE06 levels of a random cell of 256 atoms in our DFT code, 6 runs (256 atoms): 15 to 17 s each on one H100."]}